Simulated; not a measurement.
{"material": "ScSn₂ on GaAs(001)", "family": "metallic compounds on III–V and II–VI semiconductors", "design": {"semiconductor": "GaAs", "face": "(001)", "contact": "ScSn2"}, "name": "ScSn₂ on GaAs(001)", "semiconductor": "GaAs", "semiconductor_face": "(001)", "contact": "ScSn2", "contact_structure": "relaxed from COD 2003934", "contact_space_group": "I4_1/amd", "spin": "none, so any magnetic order is left out", "terminating_element": null, "segregated_element": null, "method": "Periodic cells of alternating semiconductor and contact, each with two interfaces and its own orientation of the contact, which takes the strain. The learned potential PET-MAD chose each cell's endings and arrangement. Our DFT code then relaxed all but the semiconductor's middle in r²SCAN (PAW, 480 eV). A barrier joins r²SCAN's Fermi level to the bulk's HSE06 band edges through the electrostatic potential in that middle, with spin–orbit coupling in the valence edge. It and the interface energy are means of the cell's two interfaces. The interface energy is against the bulk semiconductor and the strained contact, whose strain energy is the learned potential's, at the chemical potentials given, and against the pure element for any added atoms. A relaxation has settled once its forces are under 0.12 eV/Å and the next step promises under 0.03 eV, or once they are under 0.35 eV/Å and two steps have gained under 0.03 eV.", "check_against_measurements": {"summary": "This method failed its comparison with measurements on such contacts. Against 47 published barriers of cleanly laid contacts on III–V crystals, nearly all pure metals and two on an antimony-covered face, it was 0.30 eV off (root mean square), and 0.19 eV too low on average. The difference between two contacts on one crystal was 0.22 eV off, which is worse than the 0.17 eV of predicting none, though the difference between two semiconductors under one metal did beat that. These compounds, the ordered alloys and interface energies are unchecked. So these values are this method's, and aren't known to be a real contact's.", "properties": {}}, "notes": ["arsenic's chemical potential is against its layers as r²SCAN relaxed them, which lie much further apart than in grey arsenic", "every interface is clean and at 0 K; the search lets the outer 3 to 4 Å of each crystal mix, which for a reactive metal can take up most or all of the contact, as that may be only 11 Å thick", "the search is short and can miss the lowest arrangement, and the barriers have no image lowering or band bending", "the k-mesh is shifted to leave out the zone's centre, so states at a band's very edge aren't sampled; a negative barrier means that the Fermi level lies in the band, and its size is rough", "VASP supplied the band edges' small steps from the k-mesh to the true extrema, and the spin–orbit shift"], "caution": "Some of these results are doubtful; see the notes after them.", "electron_barrier_eV": 0.2, "hole_barrier_eV": 1.02, "hse06_band_gap_eV": 1.23, "interface_energy_J_per_m2": -0.08, "values_are": "means over the cells", "cells_without_a_result": 0, "barrier_standard_error_eV": 0.1, "barrier_standard_error_is": "from these cells' scatter", "chemical_potentials_against_the_elements_eV": {"Ga": -0.45, "As": -0.45, "Sc": -0.85, "Sn": -0.43}, "cells": [{"contact_face": "(001)", "contact_strains_percent": [-5.4, -5.4], "area_angstrom2": 64.3, "formula": "As36Ga31Sc25Sn40", "electron_barrier_eV": 0.05, "hole_barrier_eV": 1.17, "interface_energy_J_per_m2": -0.11, "rough_electron_barriers_at_the_semiconductors_upper_and_lower_faces_from_the_field_in_its_middle_eV": [-0.19, 0.29], "depth_of_the_deepest_atom_whose_bonding_differs_from_the_bulks_angstrom": 4.3, "k_mesh": [4, 4, 1], "largest_force_eV_per_angstrom": 0.072, "relaxation_settled": true, "thickest_mixed_layer_angstrom": 2.6, "contact_atoms": 65, "contact_atoms_over_3.6_angstrom_from_the_semiconductors": 54, "structure_from_the_learned_potential": {"lattice_angstrom": [[8.019, 0.0, 0.0], [0.0, 8.019, 0.0], [4.012, -0.133, 46.24]], "species": ["Sn", "Sn", "Sn", "Sn", "Sn", "Sn", "Sn", "Sn", "Sc", "Sc", "Sc", "Sc", "As", "As", "As", "As", "Ga", "Ga", "Ga", "Ga", "As", "As", "As", "As", "Ga", "Ga", "Ga", "Ga", "As", "As", "As", "As", "Ga", "Ga", "Ga", "Ga", "As", "As", "As", "As", "Ga", "Ga", "Ga", "Ga", "As", "As", "As", "As", "Ga", "Ga", "Ga", "Ga", "As", "As", "As", "As", "Ga", "Ga", "Ga", "Ga", "As", "As", "As", "As", "Ga", "Ga", "Ga", "Ga", "As", "As", "As", "As", "Sc", "Ga", "Ga", "Ga", "As", "As", "As", "As", "Sc", "Sc", "Sc", "Sc", "Sn", "Sn", "Sn", "Sn", "Sn", "Sn", "Sn", "Sn", "Sc", "Sc", "Sc", "Sc", "Sn", "Sn", "Sn", "Sn", "Sn", "Sn", "Sn", "Sn", "Sc", "Sc", "Sc", "Sc", "Sn", "Sn", "Sn", "Sn", "Sn", "Sn", "Sn", "Sn", "Sc", "Sc", "Sc", "Sc", "Sn", "Sn", "Sn", "Sn", "Sn", "Sn", "Sn", "Sn", "Sc", "Sc", "Sc", "Sc"], "cartesian_positions_angstrom": [[4.004, 4.018, -14.892], [-0.005, 8.027, -14.892], [4.004, 8.027, -14.892], [-0.005, 4.018, -14.892], [1.999, 2.013, -14.73], [6.009, 6.023, -14.73], [1.999, 6.023, -14.73], [6.009, 2.013, -14.73], [1.999, 8.024, -12.413], [1.998, 4.014, -12.413], [6.008, 8.024, -12.413], [6.008, 4.015, -12.413], [0.0, 2.005, -11.535], [4.01, 6.015, -11.535], [4.01, 2.005, -11.535], [0.0, 6.015, -11.536], [6.017, 1.999, -9.94], [2.007, 6.009, -9.94], [2.007, 1.999, -9.94], [6.017, 6.009, -9.94], [2.007, 8.014, -8.524], [2.007, 4.004, -8.524], [6.015, 8.014, -8.523], [6.015, 4.004, -8.523], [4.011, -0.003, -7.092], [0.001, -0.003, -7.094], [0.001, 4.007, -7.094], [4.011, 4.007, -7.092], [4.01, 6.011, -5.687], [4.01, 2.002, -5.687], [8.02, 6.011, -5.688], [8.02, 2.002, -5.688], [6.015, 2.005, -4.253], [6.015, 6.015, -4.253], [2.005, 2.005, -4.253], [2.005, 6.015, -4.253], [6.015, 4.01, -2.835], [6.015, 0.0, -2.835], [2.005, 4.01, -2.835], [2.005, 0.0, -2.835], [0.0, 0.0, -1.418], [0.0, 4.01, -1.418], [4.01, 0.0, -1.418], [4.01, 4.01, -1.418], [0.0, 2.005, 0.0], [0.0, 6.015, 0.0], [4.01, 2.005, 0.0], [4.01, 6.015, 0.0], [2.005, 6.015, 1.418], [2.005, 2.005, 1.418], [6.015, 6.015, 1.418], [6.015, 2.005, 1.418], [2.005, 0.0, 2.835], [2.005, 4.01, 2.835], [6.015, 0.0, 2.835], [6.015, 4.01, 2.835], [4.01, 4.01, 4.253], [4.01, 0.0, 4.253], [8.019, 4.01, 4.253], [8.019, 0.0, 4.253], [4.009, 6.013, 5.686], [4.009, 2.017, 5.73], [8.019, 6.014, 5.706], [8.02, 1.998, 5.649], [1.918, 2.1, 7.091], [6.103, 2.104, 7.091], [2.019, 6.0, 7.1], [5.998, 6.002, 7.1], [2.01, 0.017, 8.539], [6.009, 0.02, 8.538], [2.072, 4.059, 8.636], [5.945, 4.061, 8.636], [4.009, 2.326, 9.088], [8.018, 3.953, 9.926], [4.01, 7.626, 10.001], [8.019, 8.007, 10.006], [8.017, 5.971, 11.526], [8.016, 1.971, 11.55], [4.009, 1.741, 11.622], [4.007, 5.96, 11.716], [2.097, 3.895, 12.312], [5.914, 3.889, 12.312], [5.944, 7.87, 12.518], [2.068, 7.873, 12.518], [8.017, 3.898, 14.603], [4.007, 3.881, 14.73], [8.017, 7.896, 14.772], [4.007, 7.901, 14.925], [6.02, 1.896, 14.929], [1.995, 1.896, 14.927], [6.014, 5.882, 14.947], [2.001, 5.882, 14.946], [8.017, 5.898, 17.284], [8.017, 1.878, 17.272], [4.007, 5.873, 17.314], [4.008, 1.907, 17.318], [6.009, 7.899, 17.96], [6.029, 3.887, 17.954], [2.004, 7.9, 17.96], [1.984, 3.887, 17.954], [6.013, 5.892, 20.039], [6.013, 1.884, 20.042], [1.995, 5.892, 20.039], [1.995, 1.884, 20.042], [8.015, 7.898, 20.724], [8.015, 3.888, 20.72], [4.005, 7.897, 20.705], [4.005, 3.888, 20.705], [4.006, 1.884, 23.13], [4.006, 5.893, 23.13], [8.016, 1.883, 23.14], [8.016, 5.894, 23.14], [6.009, 7.898, 23.141], [6.01, 3.888, 23.139], [2.002, 7.898, 23.141], [2.001, 3.888, 23.139], [6.009, 1.879, 25.56], [6.009, 5.889, 25.56], [2.001, 1.879, 25.56], [2.001, 5.889, 25.56], [4.003, 7.894, 26.25], [4.003, 3.885, 26.25], [8.013, 7.894, 26.249], [8.013, 3.885, 26.25], [6.009, 7.893, 28.33], [6.009, 3.883, 28.33], [2.0, 7.893, 28.33], [2.0, 3.883, 28.33], [4.006, 1.879, 28.988], [4.006, 5.888, 28.988], [8.015, 1.879, 28.988], [8.015, 5.888, 28.988]]}, "structure_relaxed_in_r2scan": {"lattice_angstrom": [[8.019, 0.0, 0.0], [0.0, 8.019, 0.0], [4.007, -0.135, 46.922]], "species": ["Sn", "Sn", "Sn", "Sn", "Sn", "Sn", "Sn", "Sn", "Sc", "Sc", "Sc", "Sc", "As", "As", "As", "As", "Ga", "Ga", "Ga", "Ga", "As", "As", "As", "As", "Ga", "Ga", "Ga", "Ga", "As", "As", "As", "As", "Ga", "Ga", "Ga", "Ga", "As", "As", "As", "As", "Ga", "Ga", "Ga", "Ga", "As", "As", "As", "As", "Ga", "Ga", "Ga", "Ga", "As", "As", "As", "As", "Ga", "Ga", "Ga", "Ga", "As", "As", "As", "As", "Ga", "Ga", "Ga", "Ga", "As", "As", "As", "As", "Sc", "Ga", "Ga", "Ga", "As", "As", "As", "As", "Sc", "Sc", "Sc", "Sc", "Sn", "Sn", "Sn", "Sn", "Sn", "Sn", "Sn", "Sn", "Sc", "Sc", "Sc", "Sc", "Sn", "Sn", "Sn", "Sn", "Sn", "Sn", "Sn", "Sn", "Sc", "Sc", "Sc", "Sc", "Sn", "Sn", "Sn", "Sn", "Sn", "Sn", "Sn", "Sn", "Sc", "Sc", "Sc", "Sc", "Sn", "Sn", "Sn", "Sn", "Sn", "Sn", "Sn", "Sn", "Sc", "Sc", "Sc", "Sc"], "cartesian_positions_angstrom": [[4.009, 4.012, -15.246], [-0.0, 8.022, -15.246], [4.009, 8.022, -15.246], [-0.0, 4.012, -15.244], [2.005, 2.007, -14.696], [6.014, 6.018, -14.697], [2.005, 6.018, -14.697], [6.014, 2.007, -14.696], [2.005, 8.023, -12.484], [2.003, 4.013, -12.484], [6.014, 8.022, -12.484], [6.015, 4.013, -12.484], [0.0, 2.007, -11.531], [4.01, 6.017, -11.531], [4.01, 2.007, -11.531], [0.0, 6.017, -11.531], [6.014, 2.006, -9.939], [2.005, 6.016, -9.939], [2.005, 2.006, -9.939], [6.014, 6.016, -9.939], [2.005, 8.021, -8.508], [2.005, 4.011, -8.508], [6.015, 8.021, -8.508], [6.015, 4.011, -8.508], [4.01, 0.001, -7.095], [0.0, 0.001, -7.095], [0.0, 4.011, -7.095], [4.01, 4.011, -7.096], [4.01, 6.015, -5.67], [4.01, 2.006, -5.67], [8.019, 6.015, -5.67], [8.019, 2.006, -5.67], [6.015, 2.005, -4.253], [6.015, 6.015, -4.253], [2.005, 2.005, -4.253], [2.005, 6.015, -4.253], [6.015, 4.01, -2.835], [6.015, 0.0, -2.835], [2.005, 4.01, -2.835], [2.005, 0.0, -2.835], [0.0, 0.0, -1.418], [0.0, 4.01, -1.418], [4.01, 0.0, -1.418], [4.01, 4.01, -1.418], [0.0, 2.005, 0.0], [0.0, 6.015, 0.0], [4.01, 2.005, 0.0], [4.01, 6.015, 0.0], [2.005, 6.015, 1.418], [2.005, 2.005, 1.418], [6.015, 6.015, 1.418], [6.015, 2.005, 1.418], [2.005, 0.0, 2.835], [2.005, 4.01, 2.835], [6.015, 0.0, 2.835], [6.015, 4.01, 2.835], [4.01, 4.01, 4.253], [4.01, 0.0, 4.253], [8.019, 4.01, 4.253], [8.019, 0.0, 4.253], [4.01, 6.01, 5.648], [4.01, 2.02, 5.682], [8.019, 6.012, 5.682], [8.02, 2.006, 5.615], [1.923, 2.092, 7.044], [6.097, 2.092, 7.044], [2.026, 6.005, 7.074], [5.993, 6.005, 7.074], [2.018, 0.03, 8.451], [6.001, 0.03, 8.451], [2.071, 4.055, 8.573], [5.948, 4.055, 8.573], [4.01, 2.328, 9.07], [8.019, 3.96, 9.858], [4.01, 7.623, 9.938], [8.019, 8.017, 9.904], [8.019, 6.009, 11.426], [8.019, 1.964, 11.43], [4.009, 1.698, 11.576], [4.009, 5.924, 11.634], [2.098, 3.874, 12.154], [5.92, 3.874, 12.154], [5.905, 7.804, 12.529], [2.112, 7.805, 12.529], [8.018, 3.898, 14.328], [4.008, 3.867, 14.464], [8.018, 7.885, 14.652], [4.008, 7.896, 14.868], [6.043, 1.925, 15.084], [1.974, 1.925, 15.084], [6.024, 5.84, 15.1], [1.993, 5.84, 15.099], [8.018, 5.878, 17.393], [8.018, 1.863, 17.395], [4.008, 5.884, 17.413], [4.008, 1.861, 17.391], [6.017, 7.882, 18.086], [6.014, 3.87, 18.058], [1.998, 7.882, 18.086], [2.002, 3.87, 18.058], [6.015, 5.868, 20.119], [6.016, 1.879, 20.12], [2.002, 5.868, 20.119], [2.0, 1.879, 20.12], [8.018, 7.882, 20.858], [8.018, 3.872, 20.858], [4.008, 7.885, 20.842], [4.008, 3.87, 20.848], [4.006, 1.87, 23.16], [4.006, 5.878, 23.156], [8.016, 1.869, 23.177], [8.016, 5.879, 23.173], [6.009, 7.884, 23.545], [6.01, 3.875, 23.553], [2.004, 7.884, 23.545], [2.003, 3.875, 23.553], [6.013, 1.871, 25.874], [6.012, 5.88, 25.873], [2.001, 1.871, 25.874], [2.002, 5.88, 25.873], [4.007, 7.885, 26.579], [4.007, 3.876, 26.584], [8.017, 7.885, 26.579], [8.017, 3.876, 26.588], [6.012, 7.887, 28.634], [6.011, 3.877, 28.64], [2.002, 7.887, 28.634], [2.003, 3.877, 28.641], [4.007, 1.871, 29.364], [4.007, 5.884, 29.365], [8.017, 1.872, 29.364], [8.017, 5.883, 29.364]]}}, {"contact_face": "(001)", "contact_strains_percent": [5.8, 5.8], "area_angstrom2": 80.4, "formula": "As45Ga40Sc18Sn24", "electron_barrier_eV": 0.16, "hole_barrier_eV": 1.07, "interface_energy_J_per_m2": 0.04, "k_mesh": [4, 4, 1], "largest_force_eV_per_angstrom": 0.102, "relaxation_settled": true, "thickest_mixed_layer_angstrom": 0.0, "contact_atoms": 42, "contact_atoms_over_3.6_angstrom_from_the_semiconductors": 26, "structure_from_the_learned_potential": {"lattice_angstrom": [[4.01, 8.019, 0.0], [-8.019, 4.01, 0.0], [-4.064, 0.985, 36.976]], "species": ["Sn", "Sn", "Sn", "Sn", "Sn", "Sn", "Sn", "Sn", "Sc", "Sc", "Sc", "Sc", "Sc", "As", "As", "As", "As", "As", "Ga", "Ga", "Ga", "Ga", "Ga", "As", "As", "As", "As", "As", "Ga", "Ga", "Ga", "Ga", "Ga", "As", "As", "As", "As", "As", "Ga", "Ga", "Ga", "Ga", "Ga", "As", "As", "As", "As", "As", "Ga", "Ga", "Ga", "Ga", "Ga", "As", "As", "As", "As", "As", "Ga", "Ga", "Ga", "Ga", "Ga", "As", "As", "As", "As", "As", "Ga", "Ga", "Ga", "Ga", "Ga", "As", "As", "As", "As", "As", "Ga", "Ga", "Ga", "Ga", "Ga", "As", "As", "As", "As", "As", "Ga", "Ga", "Ga", "Ga", "Ga", "As", "As", "As", "As", "As", "Sc", "Sc", "Sc", "Sc", "Sc", "Sn", "Sn", "Sn", "Sn", "Sn", "Sn", "Sn", "Sn", "Sc", "Sc", "Sc", "Sc", "Sn", "Sn", "Sn", "Sn", "Sn", "Sn", "Sn", "Sn", "Sc", "Sc", "Sc", "Sc"], "cartesian_positions_angstrom": [[-0.598, 7.914, -14.877], [-3.422, 4.111, -14.877], [-0.226, 4.732, -14.829], [-3.789, 7.314, -14.83], [-6.671, 5.796, -14.805], [2.674, 6.254, -14.806], [-2.108, 10.612, -14.787], [-1.907, 1.424, -14.773], [1.994, 4.019, -12.79], [-2.148, 8.212, -12.365], [-1.865, 3.828, -12.356], [-5.793, 4.124, -12.292], [1.797, 7.925, -12.271], [0.053, 1.957, -11.614], [-4.067, 10.078, -11.614], [-0.056, 5.975, -11.56], [-3.944, 6.06, -11.56], [-0.002, 10.026, -11.551], [-5.992, 6.069, -9.968], [1.986, 5.951, -9.963], [-1.998, 6.009, -9.922], [-2.043, 10.035, -9.932], [-1.963, 1.988, -9.929], [-6.013, 4.032, -8.554], [2.005, 7.987, -8.551], [-2.003, 8.024, -8.524], [-2.005, 3.995, -8.521], [-6.013, 8.013, -8.51], [0.001, -0.002, -7.108], [-4.018, 4.0, -7.096], [0.008, 8.025, -7.096], [-4.007, 8.018, -7.082], [0.0, 4.005, -7.081], [-4.01, 2.002, -5.689], [-4.009, 6.006, -5.691], [-4.008, 10.027, -5.692], [-0.001, 1.995, -5.691], [0.0, 6.017, -5.692], [2.005, 6.015, -4.253], [-2.005, 2.005, -4.253], [-2.005, 6.015, -4.253], [-2.005, 10.024, -4.253], [-6.015, 6.015, -4.253], [2.005, 8.019, -2.835], [-2.005, 4.01, -2.835], [-2.005, 8.019, -2.835], [-6.015, 4.01, -2.835], [2.005, 4.01, -2.835], [-4.01, 8.019, -1.418], [4.01, 8.019, -1.418], [0.0, 4.01, -1.418], [0.0, 8.019, -1.418], [-4.01, 4.01, -1.418], [-4.01, 10.024, 0.0], [0.0, 2.005, 0.0], [0.0, 6.015, 0.0], [-4.01, 2.005, 0.0], [-4.01, 6.015, 0.0], [-2.005, 6.015, 1.418], [-2.005, 10.024, 1.418], [-6.015, 6.015, 1.418], [2.005, 6.015, 1.418], [-2.005, 2.005, 1.418], [-2.005, 8.019, 2.835], [-6.015, 4.01, 2.835], [2.005, 4.01, 2.835], [2.005, 8.019, 2.835], [-2.005, 4.01, 2.835], [0.0, 4.01, 4.253], [0.0, 8.019, 4.253], [-4.01, 4.01, 4.253], [-4.01, 8.019, 4.253], [0.0, 0.0, 4.253], [-0.006, 6.015, 5.69], [-4.015, 2.006, 5.691], [-4.011, 6.014, 5.688], [-4.005, 10.023, 5.69], [0.004, 2.004, 5.69], [2.005, 6.02, 7.082], [-2.005, 2.005, 7.083], [-6.009, 6.006, 7.094], [-2.014, 6.026, 7.095], [-2.006, 10.026, 7.107], [2.007, 8.02, 8.517], [-6.001, 8.02, 8.518], [-2.016, 4.012, 8.52], [-6.044, 4.01, 8.552], [-1.976, 8.02, 8.554], [0.002, 4.021, 9.91], [-4.026, 3.973, 9.926], [-3.993, 8.058, 9.927], [0.057, 8.006, 9.969], [3.956, 8.039, 9.972], [-4.003, 6.009, 11.544], [-0.036, 2.073, 11.547], [0.04, 5.965, 11.556], [-0.057, 9.981, 11.613], [-3.956, 10.079, 11.626], [-1.914, 7.8, 12.308], [-6.108, 4.257, 12.319], [-5.837, 8.158, 12.324], [-2.163, 3.835, 12.339], [1.998, 8.004, 12.791], [-0.226, 8.687, 14.79], [-3.792, 11.298, 14.777], [-4.621, 3.895, 14.846], [-6.127, 6.606, 14.823], [-3.42, 8.089, 14.837], [-1.914, 5.369, 14.847], [-1.316, 2.174, 14.872], [1.28, 5.767, 14.863], [-2.033, 9.974, 17.01], [1.981, 8.026, 17.054], [-4.016, 6.044, 17.134], [-0.047, 3.939, 17.053], [-5.133, 9.037, 17.507], [-0.975, 6.995, 17.476], [-7.004, 4.95, 17.47], [-3.054, 3.006, 17.526], [-2.956, 7.975, 19.465], [0.911, 5.996, 19.532], [-5.076, 4.019, 19.525], [-1.034, 1.959, 19.467], [-4.061, 10.96, 19.848], [-0.029, 9.046, 20.003], [-6.052, 7.021, 19.913], [-2.055, 4.963, 19.952]]}, "structure_relaxed_in_r2scan": {"lattice_angstrom": [[4.01, 8.019, 0.0], [-8.019, 4.01, 0.0], [-4.026, 0.964, 36.972]], "species": ["Sn", "Sn", "Sn", "Sn", "Sn", "Sn", "Sn", "Sn", "Sc", "Sc", "Sc", "Sc", "Sc", "As", "As", "As", "As", "As", "Ga", "Ga", "Ga", "Ga", "Ga", "As", "As", "As", "As", "As", "Ga", "Ga", "Ga", "Ga", "Ga", "As", "As", "As", "As", "As", "Ga", "Ga", "Ga", "Ga", "Ga", "As", "As", "As", "As", "As", "Ga", "Ga", "Ga", "Ga", "Ga", "As", "As", "As", "As", "As", "Ga", "Ga", "Ga", "Ga", "Ga", "As", "As", "As", "As", "As", "Ga", "Ga", "Ga", "Ga", "Ga", "As", "As", "As", "As", "As", "Ga", "Ga", "Ga", "Ga", "Ga", "As", "As", "As", "As", "As", "Ga", "Ga", "Ga", "Ga", "Ga", "As", "As", "As", "As", "As", "Sc", "Sc", "Sc", "Sc", "Sc", "Sn", "Sn", "Sn", "Sn", "Sn", "Sn", "Sn", "Sn", "Sc", "Sc", "Sc", "Sc", "Sn", "Sn", "Sn", "Sn", "Sn", "Sn", "Sn", "Sn", "Sc", "Sc", "Sc", "Sc"], "cartesian_positions_angstrom": [[-0.565, 7.891, -14.837], [-3.468, 4.135, -14.826], [-0.183, 4.654, -14.827], [-3.826, 7.376, -14.829], [-6.637, 5.822, -14.796], [2.626, 6.23, -14.797], [-2.118, 10.533, -14.781], [-1.896, 1.479, -14.762], [1.992, 4.021, -12.774], [-2.226, 8.242, -12.392], [-1.797, 3.801, -12.391], [-5.712, 4.132, -12.379], [1.737, 7.917, -12.322], [0.088, 1.947, -11.583], [-4.107, 10.091, -11.593], [-0.031, 5.956, -11.484], [-3.973, 6.084, -11.478], [0.0, 10.03, -11.533], [-6.009, 6.084, -9.935], [1.992, 5.946, -9.933], [-1.999, 6.018, -9.917], [-2.045, 10.053, -9.937], [-1.961, 1.988, -9.927], [-6.016, 4.04, -8.531], [2.006, 7.993, -8.53], [-2.002, 8.038, -8.509], [-2.005, 4.001, -8.505], [-6.014, 8.02, -8.458], [0.001, 0.001, -7.106], [-4.017, 4.005, -7.101], [0.006, 8.028, -7.101], [-3.994, 8.022, -7.076], [-0.012, 4.01, -7.074], [-4.009, 2.006, -5.672], [-4.008, 6.009, -5.671], [-4.007, 10.032, -5.67], [-0.002, 1.999, -5.669], [-0.002, 6.024, -5.671], [2.005, 6.015, -4.253], [-2.005, 2.005, -4.253], [-2.005, 6.015, -4.253], [-2.005, 10.024, -4.253], [-6.015, 6.015, -4.253], [2.005, 8.019, -2.835], [-2.005, 4.01, -2.835], [-2.005, 8.019, -2.835], [-6.015, 4.01, -2.835], [2.005, 4.01, -2.835], [-4.01, 8.019, -1.418], [4.01, 8.019, -1.418], [0.0, 4.01, -1.418], [0.0, 8.019, -1.418], [-4.01, 4.01, -1.418], [-4.01, 10.024, 0.0], [0.0, 2.005, 0.0], [0.0, 6.015, 0.0], [-4.01, 2.005, 0.0], [-4.01, 6.015, 0.0], [-2.005, 6.015, 1.418], [-2.005, 10.024, 1.418], [-6.015, 6.015, 1.418], [2.005, 6.015, 1.418], [-2.005, 2.005, 1.418], [-2.005, 8.019, 2.835], [-6.015, 4.01, 2.835], [2.005, 4.01, 2.835], [2.005, 8.019, 2.835], [-2.005, 4.01, 2.835], [0.0, 4.01, 4.253], [0.0, 8.019, 4.253], [-4.01, 4.01, 4.253], [-4.01, 8.019, 4.253], [0.0, 0.0, 4.253], [-0.004, 6.013, 5.67], [-4.013, 2.008, 5.674], [-4.011, 6.015, 5.676], [-4.003, 10.022, 5.673], [0.005, 2.006, 5.671], [2.005, 6.004, 7.082], [-2.001, 2.018, 7.086], [-6.014, 6.01, 7.103], [-2.007, 6.023, 7.1], [-2.003, 10.024, 7.11], [2.01, 8.019, 8.476], [-6.008, 8.018, 8.512], [-2.015, 4.017, 8.514], [-6.046, 4.011, 8.533], [-1.968, 8.019, 8.531], [-0.003, 4.019, 9.932], [-4.033, 3.97, 9.932], [-3.984, 8.068, 9.921], [0.068, 8.024, 9.951], [3.949, 8.018, 9.954], [-4.012, 6.018, 11.528], [-0.068, 2.042, 11.493], [0.057, 5.996, 11.505], [-0.079, 9.954, 11.598], [-3.945, 10.082, 11.597], [-1.921, 7.75, 12.371], [-6.118, 4.299, 12.366], [-5.809, 8.203, 12.386], [-2.234, 3.782, 12.424], [1.986, 7.992, 12.765], [-0.219, 8.615, 14.775], [-3.835, 11.418, 14.762], [-4.534, 3.899, 14.811], [-6.168, 6.52, 14.773], [-3.502, 8.114, 14.834], [-1.899, 5.503, 14.796], [-1.383, 2.172, 14.861], [1.342, 5.798, 14.876], [-2.042, 9.989, 16.898], [1.968, 8.056, 17.011], [-4.04, 6.03, 17.088], [-0.043, 3.917, 16.977], [-5.117, 9.014, 17.532], [-0.978, 6.952, 17.443], [-6.98, 4.947, 17.452], [-3.076, 3.002, 17.525], [-2.963, 7.987, 19.435], [0.904, 6.03, 19.515], [-5.077, 4.02, 19.526], [-0.986, 1.943, 19.455], [-4.026, 10.955, 19.884], [-0.006, 9.048, 20.061], [-6.028, 7.007, 19.99], [-2.025, 4.932, 19.96]]}}, {"contact_face": "(001)", "contact_strains_percent": [-5.4, -5.4], "area_angstrom2": 80.4, "formula": "As44Ga40Sc33Sn49", "electron_barrier_eV": 0.4, "hole_barrier_eV": 0.83, "interface_energy_J_per_m2": -0.17, "rough_electron_barriers_at_the_semiconductors_upper_and_lower_faces_from_the_field_in_its_middle_eV": [0.47, 0.33], "k_mesh": [4, 4, 1], "largest_force_eV_per_angstrom": 0.066, "relaxation_settled": true, "thickest_mixed_layer_angstrom": 2.2, "contact_atoms": 82, "contact_atoms_over_3.6_angstrom_from_the_semiconductors": 65, "structure_from_the_learned_potential": {"lattice_angstrom": [[4.01, 8.019, 0.0], [-8.019, 4.01, 0.0], [1.719, -2.454, 47.142]], "species": ["Sn", "Sn", "Sn", "Sn", "Sn", "Sn", "Sn", "Sn", "Sn", "Sc", "Sc", "Ga", "Sc", "Sc", "Sc", "As", "As", "As", "As", "As", "Sc", "Ga", "Ga", "Ga", "Ga", "As", "As", "As", "As", "As", "Ga", "Ga", "Ga", "Ga", "Ga", "As", "As", "As", "As", "As", "Ga", "Ga", "Ga", "Ga", "Ga", "As", "As", "As", "As", "As", "Ga", "Ga", "Ga", "Ga", "Ga", "As", "As", "As", "As", "As", "Ga", "Ga", "Ga", "Ga", "Ga", "As", "As", "As", "As", "As", "Ga", "Ga", "Ga", "Ga", "Ga", "As", "As", "As", "As", "As", "Ga", "Ga", "Ga", "Ga", "Ga", "As", "As", "As", "As", "As", "Sc", "Ga", "Ga", "Ga", "Ga", "Sc", "Ga", "As", "As", "As", "As", "Sc", "Sn", "Sc", "Sc", "Sc", "Sc", "Sn", "Sn", "Sn", "Sn", "Sn", "Sn", "Sn", "Sn", "Sn", "Sc", "Sc", "Sc", "Sc", "Sc", "Sn", "Sn", "Sn", "Sn", "Sn", "Sn", "Sn", "Sn", "Sn", "Sn", "Sc", "Sc", "Sc", "Sc", "Sc", "Sn", "Sn", "Sn", "Sn", "Sn", "Sn", "Sn", "Sn", "Sn", "Sn", "Sc", "Sc", "Sc", "Sc", "Sc", "Sn", "Sn", "Sn", "Sn", "Sn", "Sn", "Sn", "Sn", "Sn", "Sn", "Sc", "Sc", "Sc", "Sc", "Sc"], "cartesian_positions_angstrom": [[-5.504, 3.63, -15.416], [-2.679, 2.698, -15.489], [0.242, 3.435, -15.222], [0.289, 7.916, -15.191], [-0.422, 0.345, -15.16], [-1.988, 5.79, -15.189], [-2.628, 8.916, -15.17], [-4.9, 6.492, -15.144], [2.368, 5.652, -15.006], [-3.521, 4.17, -13.105], [-2.674, 11.247, -12.8], [-0.823, 3.668, -12.661], [1.939, 7.677, -12.615], [-1.813, 7.568, -12.618], [-5.853, 7.774, -12.569], [-0.353, 9.84, -11.83], [0.305, 1.596, -11.648], [0.095, 5.839, -11.518], [-4.249, 9.741, -11.431], [-3.939, 6.061, -11.368], [-2.057, 2.234, -10.425], [-2.068, 9.934, -9.977], [-5.975, 5.932, -9.887], [-1.942, 5.979, -9.875], [1.934, 5.97, -9.787], [1.986, 8.134, -8.665], [-6.005, 3.924, -8.526], [-1.978, 8.002, -8.5], [-1.976, 3.989, -8.479], [-6.048, 7.944, -8.46], [3.961, 8.012, -7.156], [0.062, 8.042, -7.117], [-4.006, 8.009, -7.08], [-3.998, 4.004, -7.08], [-0.01, 4.01, -7.019], [-3.999, 2.001, -5.674], [-4.013, 6.007, -5.674], [-4.017, 10.033, -5.698], [-0.007, 1.973, -5.679], [0.008, 6.043, -5.676], [2.005, 6.015, -4.253], [-2.005, 2.005, -4.253], [-2.005, 6.015, -4.253], [-2.005, 10.024, -4.253], [-6.015, 6.015, -4.253], [2.005, 8.019, -2.835], [-2.005, 4.01, -2.835], [-2.005, 8.019, -2.835], [-6.015, 4.01, -2.835], [2.005, 4.01, -2.835], [-4.01, 8.019, -1.418], [4.01, 8.019, -1.418], [0.0, 4.01, -1.418], [0.0, 8.019, -1.418], [-4.01, 4.01, -1.418], [-4.01, 10.024, 0.0], [0.0, 2.005, 0.0], [0.0, 6.015, 0.0], [-4.01, 2.005, 0.0], [-4.01, 6.015, 0.0], [-2.005, 6.015, 1.418], [-2.005, 10.024, 1.418], [-6.015, 6.015, 1.418], [2.005, 6.015, 1.418], [-2.005, 2.005, 1.418], [-2.005, 8.019, 2.835], [-6.015, 4.01, 2.835], [2.005, 4.01, 2.835], [2.005, 8.019, 2.835], [-2.005, 4.01, 2.835], [0.0, 4.01, 4.253], [0.0, 8.019, 4.253], [-4.01, 4.01, 4.253], [-4.01, 8.019, 4.253], [0.0, 0.0, 4.253], [-0.021, 6.005, 5.699], [-4.044, 1.993, 5.708], [-3.953, 6.012, 5.69], [-4.013, 10.022, 5.654], [-0.028, 2.021, 5.651], [-6.019, 5.978, 6.985], [2.013, 6.05, 7.052], [-2.009, 2.05, 7.093], [-2.076, 9.976, 7.128], [-1.972, 5.99, 7.201], [-5.985, 4.047, 8.452], [2.002, 3.944, 8.488], [2.109, 8.075, 8.527], [-2.039, 7.982, 8.65], [-2.014, 3.956, 8.722], [0.063, 8.937, 10.049], [-4.05, 7.234, 9.961], [-4.13, 4.517, 9.984], [0.069, 3.947, 10.105], [-7.758, 4.016, 10.134], [2.286, 6.026, 10.238], [-0.509, 6.398, 10.907], [0.364, 2.042, 11.786], [-4.837, 2.842, 11.873], [1.348, 7.592, 12.232], [-4.372, 8.438, 12.103], [-4.998, 5.724, 12.705], [-2.074, 5.217, 12.779], [-2.207, 2.188, 12.905], [-3.842, 11.141, 12.844], [-1.512, 8.233, 12.911], [0.961, 4.687, 12.989], [-5.92, 4.163, 15.23], [-0.857, 0.731, 15.32], [-0.394, 6.608, 15.34], [-6.246, 7.119, 15.338], [-1.192, 3.681, 15.368], [2.442, 5.951, 15.362], [-2.76, 9.322, 15.352], [0.224, 9.566, 15.388], [-3.388, 6.296, 15.391], [0.503, 1.929, 17.805], [-1.882, 5.206, 17.82], [-4.332, 8.36, 17.768], [1.31, 7.581, 17.764], [-5.162, 2.735, 17.818], [0.897, 4.758, 18.401], [-1.515, 7.975, 18.406], [-3.927, 11.166, 18.406], [-2.323, 2.386, 18.337], [-4.709, 5.536, 18.375], [-0.721, 3.56, 20.49], [-3.122, 6.764, 20.492], [2.494, 5.962, 20.496], [0.101, 9.18, 20.468], [-6.322, 4.352, 20.501], [-5.931, 7.165, 21.157], [-0.309, 6.37, 21.172], [-2.714, 9.565, 21.176], [-1.11, 0.752, 21.16], [-3.517, 3.96, 21.163], [0.898, 4.762, 23.592], [-1.503, 7.968, 23.583], [-3.913, 11.181, 23.584], [-2.313, 2.355, 23.586], [-4.718, 5.567, 23.59], [0.495, 1.956, 23.585], [-1.911, 5.161, 23.595], [-4.314, 8.373, 23.596], [1.301, 7.566, 23.592], [-5.116, 2.757, 23.587], [-0.714, 3.556, 25.991], [-3.114, 6.755, 26.001], [2.494, 5.962, 26.019], [0.098, 9.168, 26.017], [-6.313, 4.363, 26.006], [-5.918, 7.163, 26.716], [-0.31, 6.348, 26.728], [-2.701, 9.56, 26.634], [-1.114, 0.756, 26.68], [-3.526, 3.964, 26.738], [0.894, 4.712, 28.849], [-1.522, 7.989, 28.779], [-3.903, 11.173, 28.718], [-2.326, 2.323, 28.792], [-4.7, 5.61, 28.863], [0.479, 1.919, 29.372], [-1.902, 5.146, 29.414], [-4.295, 8.433, 29.411], [1.273, 7.5, 29.387], [-5.126, 2.796, 29.511]]}, "structure_relaxed_in_r2scan": {"lattice_angstrom": [[4.01, 8.019, 0.0], [-8.019, 4.01, 0.0], [1.698, -2.439, 47.17]], "species": ["Sn", "Sn", "Sn", "Sn", "Sn", "Sn", "Sn", "Sn", "Sn", "Sc", "Sc", "Ga", "Sc", "Sc", "Sc", "As", "As", "As", "As", "As", "Sc", "Ga", "Ga", "Ga", "Ga", "As", "As", "As", "As", "As", "Ga", "Ga", "Ga", "Ga", "Ga", "As", "As", "As", "As", "As", "Ga", "Ga", "Ga", "Ga", "Ga", "As", "As", "As", "As", "As", "Ga", "Ga", "Ga", "Ga", "Ga", "As", "As", "As", "As", "As", "Ga", "Ga", "Ga", "Ga", "Ga", "As", "As", "As", "As", "As", "Ga", "Ga", "Ga", "Ga", "Ga", "As", "As", "As", "As", "As", "Ga", "Ga", "Ga", "Ga", "Ga", "As", "As", "As", "As", "As", "Sc", "Ga", "Ga", "Ga", "Ga", "Sc", "Ga", "As", "As", "As", "As", "Sc", "Sn", "Sc", "Sc", "Sc", "Sc", "Sn", "Sn", "Sn", "Sn", "Sn", "Sn", "Sn", "Sn", "Sn", "Sc", "Sc", "Sc", "Sc", "Sc", "Sn", "Sn", "Sn", "Sn", "Sn", "Sn", "Sn", "Sn", "Sn", "Sn", "Sc", "Sc", "Sc", "Sc", "Sc", "Sn", "Sn", "Sn", "Sn", "Sn", "Sn", "Sn", "Sn", "Sn", "Sn", "Sc", "Sc", "Sc", "Sc", "Sc", "Sn", "Sn", "Sn", "Sn", "Sn", "Sn", "Sn", "Sn", "Sn", "Sn", "Sc", "Sc", "Sc", "Sc", "Sc"], "cartesian_positions_angstrom": [[-5.504, 3.631, -15.407], [-2.68, 2.743, -15.515], [0.239, 3.418, -15.207], [0.372, 7.942, -15.134], [-0.388, 0.315, -15.158], [-1.946, 5.791, -15.206], [-2.582, 8.884, -15.209], [-4.894, 6.494, -15.158], [2.391, 5.632, -14.985], [-3.595, 4.222, -13.106], [-2.741, 11.119, -12.849], [-0.882, 3.682, -12.684], [1.95, 7.596, -12.564], [-1.758, 7.534, -12.665], [-5.848, 7.698, -12.579], [-0.373, 9.84, -11.814], [0.31, 1.564, -11.658], [0.086, 5.81, -11.469], [-4.279, 9.71, -11.342], [-3.9, 6.099, -11.307], [-2.056, 2.257, -10.45], [-2.081, 9.965, -9.971], [-5.986, 5.944, -9.885], [-1.915, 6.004, -9.843], [1.906, 5.987, -9.752], [1.982, 8.159, -8.645], [-6.006, 3.945, -8.507], [-1.978, 8.035, -8.478], [-1.985, 3.998, -8.468], [-6.052, 7.954, -8.438], [3.96, 8.026, -7.156], [0.055, 8.056, -7.113], [-4.005, 8.015, -7.079], [-4.004, 4.006, -7.079], [-0.016, 4.002, -7.021], [-4.0, 2.009, -5.659], [-4.013, 6.012, -5.666], [-4.018, 10.042, -5.691], [-0.008, 1.976, -5.663], [0.007, 6.045, -5.673], [2.005, 6.015, -4.253], [-2.005, 2.005, -4.253], [-2.005, 6.015, -4.253], [-2.005, 10.024, -4.253], [-6.015, 6.015, -4.253], [2.005, 8.019, -2.835], [-2.005, 4.01, -2.835], [-2.005, 8.019, -2.835], [-6.015, 4.01, -2.835], [2.005, 4.01, -2.835], [-4.01, 8.019, -1.418], [4.01, 8.019, -1.418], [0.0, 4.01, -1.418], [0.0, 8.019, -1.418], [-4.01, 4.01, -1.418], [-4.01, 10.024, 0.0], [0.0, 2.005, 0.0], [0.0, 6.015, 0.0], [-4.01, 2.005, 0.0], [-4.01, 6.015, 0.0], [-2.005, 6.015, 1.418], [-2.005, 10.024, 1.418], [-6.015, 6.015, 1.418], [2.005, 6.015, 1.418], [-2.005, 2.005, 1.418], [-2.005, 8.019, 2.835], [-6.015, 4.01, 2.835], [2.005, 4.01, 2.835], [2.005, 8.019, 2.835], [-2.005, 4.01, 2.835], [0.0, 4.01, 4.253], [0.0, 8.019, 4.253], [-4.01, 4.01, 4.253], [-4.01, 8.019, 4.253], [0.0, 0.0, 4.253], [-0.011, 6.012, 5.681], [-4.043, 1.999, 5.7], [-3.958, 6.017, 5.677], [-4.015, 10.03, 5.638], [-0.033, 2.023, 5.632], [-6.031, 5.97, 6.973], [2.017, 6.052, 7.04], [-2.006, 2.056, 7.093], [-2.081, 9.979, 7.126], [-1.962, 6.01, 7.182], [-5.999, 4.056, 8.436], [2.017, 3.954, 8.448], [2.115, 8.07, 8.495], [-2.029, 8.003, 8.61], [-1.996, 3.982, 8.665], [0.061, 8.819, 10.082], [-4.03, 7.23, 9.93], [-4.111, 4.519, 9.944], [0.085, 3.934, 10.061], [-7.777, 4.034, 10.131], [2.337, 6.005, 10.237], [-0.482, 6.314, 10.935], [0.33, 2.061, 11.748], [-4.779, 2.858, 11.815], [1.343, 7.544, 12.244], [-4.335, 8.415, 12.08], [-5.002, 5.688, 12.715], [-2.049, 5.201, 12.834], [-2.249, 2.155, 12.901], [-3.864, 11.11, 12.864], [-1.494, 8.23, 12.937], [1.013, 4.69, 12.972], [-5.968, 4.183, 15.216], [-0.865, 0.716, 15.305], [-0.377, 6.594, 15.4], [-6.236, 7.116, 15.316], [-1.167, 3.646, 15.419], [2.454, 5.924, 15.359], [-2.75, 9.31, 15.364], [0.193, 9.552, 15.362], [-3.35, 6.316, 15.431], [0.51, 1.913, 17.786], [-1.877, 5.196, 17.868], [-4.35, 8.36, 17.764], [1.308, 7.574, 17.753], [-5.175, 2.728, 17.808], [0.9, 4.76, 18.451], [-1.523, 7.974, 18.449], [-3.936, 11.153, 18.458], [-2.321, 2.372, 18.378], [-4.71, 5.527, 18.4], [-0.724, 3.558, 20.49], [-3.132, 6.756, 20.499], [2.488, 5.964, 20.53], [0.104, 9.173, 20.485], [-6.32, 4.342, 20.493], [-5.942, 7.151, 21.171], [-0.313, 6.374, 21.198], [-2.714, 9.56, 21.195], [-1.1, 0.76, 21.176], [-3.52, 3.952, 21.193], [0.891, 4.754, 23.621], [-1.512, 7.962, 23.586], [-3.922, 11.177, 23.602], [-2.319, 2.35, 23.63], [-4.719, 5.564, 23.627], [0.489, 1.952, 23.561], [-1.915, 5.154, 23.586], [-4.319, 8.368, 23.582], [1.291, 7.558, 23.581], [-5.121, 2.754, 23.579], [-0.71, 3.546, 26.006], [-3.112, 6.761, 26.007], [2.496, 5.968, 26.003], [0.096, 9.163, 26.009], [-6.33, 4.363, 25.998], [-5.912, 7.168, 26.687], [-0.312, 6.355, 26.707], [-2.705, 9.567, 26.63], [-1.12, 0.753, 26.693], [-3.532, 3.962, 26.721], [0.887, 4.716, 28.776], [-1.526, 7.998, 28.737], [-3.897, 11.168, 28.696], [-2.32, 2.328, 28.764], [-4.698, 5.614, 28.807], [0.484, 1.918, 29.388], [-1.908, 5.146, 29.424], [-4.301, 8.448, 29.457], [1.269, 7.503, 29.422], [-5.122, 2.797, 29.528]]}}], "notes_on_the_results": {"notes": ["in cells 1, 2 and 3 the two interfaces together are rich in the semiconductor's anions, as the search could choose among a face's endings and add atoms; a real contact with fewer to draw on could have another barrier", "the chemical potentials given are in the middle of the range that the two crystals allow; the search could add or remove atoms at those, as if from a reservoir, and the interface energy includes what that gained; had the two crystals been their only source, with pure elements left over, the same cells would give about 0.7 J/m², or less if those elements reacted in turn", "at electron barriers under 0.23 eV the Fermi level is inside r²SCAN's own conduction band, whose electrons may hold the barrier up", "in 2 of its 3 cells the two crystals have mixed, so the interface isn't abrupt: the barrier there is that of the mixed layer found, and not of the contact's own crystal and face, and the interface energy includes the heat of that reaction, as far as this thin cell and short search let it go", "the calculated gap is 0.2 to 0.4 eV narrower than the measured one"]}, "run_times": ["structure search with the learned potential PET-MAD, 3 runs (127 to 166 atoms): 480 to 848 s each on 16 vCPUs (AMD EPYC, Intel Xeon).", "r²SCAN relaxation in our DFT code, 3 runs (127 to 166 atoms): 373 to 1,336 s each on 16 vCPUs (Intel Xeon).", "r²SCAN single point in our DFT code (132 atoms): 421 s on 60 vCPUs (AMD EPYC).", "r²SCAN single point in our DFT code, 2 runs (127 to 166 atoms): 177 to 206 s each on 60 vCPUs (AMD EPYC, Intel Xeon)."]}